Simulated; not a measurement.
{"formula": "Na2LiSbCl6", "space_group": "R3", "property": "Bader charges", "method": {"name": "r²SCAN+rVV10, with Bader's analysis of the density", "program": "our DFT code", "known_error": "In our tests on over 100 crystals, our DFT code's and VASP's mean charges of an element differed by 0.01 e in the median, and by about 0.3 e at most, in perchlorates, where our DFT code's match a calculation with all the electrons."}, "notes": ["A Bader charge is not an oxidation state: in a salt it's usually smaller, and in an alloy it also counts how the atoms share the space.", "Our own script averages the atoms' charges, and gives any maximum of the density on a bond between two like atoms of a non-metal or metalloid to those atoms.", "The values leave out spin–orbit coupling.", "The remaining notes are on the crystal's structure and ground state.", "The gap of a halide in r²SCAN+rVV10 is typically 25 to 35% too narrow, by our tests.", "With spin–orbit coupling a gap in r²SCAN+rVV10 is usually too narrow, so it needn't be nearer the real one than the gap without."], "caution": "The crystal's structure or ground state is in some doubt; see the notes after the results.", "values": {"mean_charges_e": {"Na": 0.88, "Li": 0.92, "Sb": 1.7, "Cl": -0.73}, "mean_basin_volumes_Å3": {"Na": 9.2, "Li": 3.9, "Sb": 18.5, "Cl": 33.0}}, "structure": {"cell": {"a": 6.784, "c": 18.097}, "sites": [["Na", "3a", 0, 0, 0], ["Na", "3a", 0, 0, 0.4966], ["Li", "3a", 0, 0, 0.2916], ["Sb", "3a", 0, 0, 0.801], ["Cl", "9b", 0.027, 0.7029, 0.8934], ["Cl", "9b", 0.0293, 0.3174, 0.3902]], "relaxed_in": "r²SCAN+rVV10", "starting_structure": "a calculated one from the Alexandria database"}, "ground_state": {"method": "r²SCAN+rVV10", "program": "our DFT code", "energy_above_hull_meV_per_atom": 38, "magnetic_order": "none"}, "notes_on_the_results": {"notes": ["The remaining notes are on the crystal's structure and ground state.", "The crystal's relaxation moved far from the starting structure."]}, "run_times": {"this_property": ["Our DFT code, r²SCAN+rVV10 single point with Bader charges (10 atoms, 196 k-points): 32 s on 4 vCPUs (Intel Xeon)."]}}